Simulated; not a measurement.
{"formula": "Zr5Ga2Bi", "space_group": "I4/mcm", "property": "plasma frequency and Fermi velocity", "method": {"name": "r²SCAN", "program": "The DFT code and BoltzTraP2 26.3.1", "known_error": "In our tests on 28 metals, its plasma frequencies missed the measured ones by 13% in the median and were mostly too high, most of all in the magnets Fe and FeSn, at 1.7 and 2.6 times the measured."}, "notes": ["BoltzTraP2 interpolated the bands from 399 irreducible k-points. The sums over the Fermi surface are at 300 K, without spin–orbit coupling. The plasma frequency is Drude's, unscreened. All electrons are taken to have one mean free path λ, which isn't calculated. Correlations that make electrons heavier are left out."], "structure": {"cell": {"a": 7.315, "c": 12.722}, "sites": [["Zr", "4c", 0, 0, 0], ["Zr", "16l", 0.159, 0.659, 0.1466], ["Ga", "8h", 0.3637, 0.8637, 0], ["Bi", "4a", 0, 0, 0.25]], "relaxed_in": "r²SCAN", "starting_structure": "a calculated one from the Alexandria database"}, "values": {"plasma_frequency_eV": 2.51, "rms_fermi_velocity_1e5_m_per_s": 2.43, "resistivity_times_mean_free_path_1e-16_ohm_m2": 20.0, "lowest_plasma_frequency_eV": 2.25, "highest_plasma_frequency_eV": 2.63, "resistivity_times_mean_free_path_along_best_axis_1e-16_ohm_m2": 18.7, "resistivity_times_mean_free_path_along_worst_axis_1e-16_ohm_m2": 23.5}, "ground_state": {"method": "r²SCAN", "program": "dft", "energy_above_hull_meV_per_atom": 24, "magnetic_order": "none"}, "notes_on_the_results": {"notes": ["The plasma frequency is 2.63 eV in the ab plane and 2.25 along c, with a root mean square of 2.51. On their own k-mesh, these sums have 0.87 states per eV and atom at the Fermi level.", "The resistivity times λ is 18.7 × 10⁻¹⁶ Ω m² in the ab plane and 23.5 along c, with a harmonic mean of 20.0."]}, "run_times": {"this_property": ["r²SCAN single point with band energies, 7 runs (16 atoms, 147 k-points): from 10 s (bands at 30 k-points) to 70 s (bands at 320 k-points) on 16 vCPUs (AMD EPYC), summing to 4.2 min.", "BoltzTraP2, band interpolation and Boltzmann transport, 4 runs (16 atoms, 12 bands): from 5 s (180 irreducible k-points) to 7 s (399 irreducible k-points) on 4 vCPUs (AMD EPYC), summing to 24 s.", "Together these used 70 vCPU-minutes."]}}